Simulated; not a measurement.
{"formula": "VAsO2Br", "space_group": "P2_1/m", "property": "magnetic ground state among collinear orders", "method": {"name": "r²SCAN+U (U = 1 eV on V)", "program": "dft", "known_error": "On oxides and halides with a U in our tests, it told rightly whether a magnet has a net moment or is an antiferromagnet in 158 of 184, missed measured ordered moments by 0.3 μB on average, and gave an order to 10 of 11 that really have none. Its competing phases and elements may have used any of our builds. Put on one zero, their energies agreed within 0.13 meV per atom in nine of ten, but about one magnetic run in fifty ended in another state."}, "notes": ["The moments are spins alone, and a site's is that within a sphere whose radius is about 0.4 of its atom's shortest bond.", "In our tests on oxides, the gap in r²SCAN with a U missed measured ones by 0.5 eV on average, and was about as often too wide as too narrow."], "caution": "Some of these results are doubtful; see the notes after them.", "structure": {"cell": {"a": 6.218, "b": 3.791, "c": 7.213, "beta": 104.9}, "sites": [["V", "2e", 0.1977, 0.25, 0.4738], ["As", "2e", 0.138, 0.25, 0.9045], ["O", "2e", 0.9538, 0.25, 0.0721], ["O", "2e", 0.9689, 0.25, 0.6555], ["Br", "2e", 0.5446, 0.25, 0.3085]], "relaxed_in": "r²SCAN+U (U = 1 eV on V)", "starting_structure": "a calculated one from the Open Quantum Materials Database"}, "values": {"magnetic_order": "antiferromagnetic", "kind_of_order_is_decided_in_this_method": true, "net_moment_μB_per_formula_unit": 0.0, "site_moments_μB": {"V": [2.29, -2.29]}, "list_of_orders": [{"order": "the ground state's order (spins opposed in all of the V–V pairs at 3.28 Å, none at 4.13 Å, none at 6.86 Å and all at 7.14 Å)", "energy_meV_per_magnetic_atom": -23}, {"order": "spins opposed in all of the V–V pairs at 3.28 Å, none at 4.13 Å, all at 6.86 Å and none at 7.14 Å", "energy_meV_per_magnetic_atom": -23}, {"order": "spins opposed in all of the V–V pairs at 3.28 Å, all at 4.13 Å, none at 6.86 Å and all at 7.14 Å", "energy_meV_per_magnetic_atom": -15.2}, {"order": "spins opposed in all of the V–V pairs at 3.28 Å, all at 4.13 Å, all at 6.86 Å and none at 7.14 Å", "energy_meV_per_magnetic_atom": -15.1}, {"order": "parallel spins", "energy_meV_per_magnetic_atom": 0}]}, "ground_state": {"method": "r²SCAN+U", "program": "dft", "energy_above_hull_meV_per_atom": 241}, "notes_on_the_results": {"notes": ["By their coarse meshes of k-points, the list's energies can be several meV off.", "Spins are opposed in all of the V–V pairs at 3.20 Å and in none at 3.79 Å. The spins form (1 0 −1) layers 2.4 to 2.9 Å apart, two up and two down.", "This is the lowest state found from 13 collinear starts. The list's distances and energies, per V, are from rougher runs with fewer k-points, on the structure relaxed from parallel spins. With the two compared states relaxed and with the full k-points, this state lies 30 meV per V below parallel spins. The list leaves out further states, from −5.4 up."]}}